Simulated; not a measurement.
{"material": "Si₀.₇₅Ge₀.₂₅/Ge on Si₀.₂₅Ge₀.₇₅(001)", "family": "junctions of silicon, germanium and tin", "design": {"substrate": "Si0.25Ge0.75", "face": "001", "first": "Si0.75Ge0.25", "second": "Ge"}, "junction": "Si₀.₇₅Ge₀.₂₅/Ge on Si₀.₂₅Ge₀.₇₅(001)", "substrate": "Si0.25Ge0.75", "face": "001", "method": "VASP. Each layer is strained to the substrate's lattice and relaxed in r²SCAN+rVV10. Its band edges are HSE06's, plus the shift that spin–orbit coupling gives the valence edge in r²SCAN. A superlattice of the two, relaxed in r²SCAN, lines them up. An alloy's conduction edge is the centre of its lowest unfolded valley. Its valence edge comes from the centre of its cell's three top levels, split again by the standard three-band formula, with its parents' calculated splitting under this strain and the cell's own strength of spin–orbit coupling.", "check_against_measurements": {"summary": "Against 19 measured junctions on (001), the barrier for holes missed by 0.10 eV on average, which passed narrowly. Most were measured by only one laboratory each, 17 have pure silicon as one side, and only three differ in tin, by up to 10%. The four barriers for electrons all join silicon to alloys with at most 35% germanium, so those in germanium-rich or tin alloys are unchecked, as are junctions of germanium with its tin alloys, the (110) face and the gaps.", "properties": {"barrier for holes": {"bar": "met", "least_change_taken_as_resolved": "0.2 eV"}, "barrier for electrons": {"bar": "missed, with only four measured junctions against the six needed, though those were 0.05 eV off on average", "least_change_taken_as_resolved": "0.2 eV"}}}, "limits": "The atoms are at rest and the interfaces abrupt. Each layer is taken as coherent and uniform, whether or not it could be grown so. This method's gaps are mostly too small, by up to about 0.3 eV in cubic III–V compounds, 0.5 in cubic II–VI ones and 0.9 in ZnO, so it can close a narrow gap that is really open. Against the centre of the top levels in cells of 256 atoms, in r²SCAN without spin–orbit coupling, an alloy's valence edge was mostly within 0.04 eV, but up to 0.12 too low in alloys of very unlike anions, whose highest, partly localised level lay up to 0.18 above it. The small cell also mixes the valleys, so the conduction edge can lie 0.3 eV above the cell's lowest level, and is then uncertain by about 0.1.", "definition": "A barrier is the step in energy that a carrier meets in passing from the first layer into the second, as the mean of the superlattice's two interfaces. For electrons it is the second layer's conduction edge less the first's, and for holes the first layer's valence edge less the second's.", "barriers_eV": {"HSE06": {"electrons": 0.531, "holes": -0.444}, "HSE06 with spin–orbit coupling": {"electrons": 0.531, "holes": -0.531}}, "alignment_as_calculated": "of type II, with electrons in the first layer and holes in the second, whose edges lie 0.17 eV apart (within the method's error of touching)", "first_layer": {"material": "Si0.75Ge0.25", "cell": "one special quasirandom structure of 32 atoms", "unstrained_a_by_Vegards_law_A": 5.486, "mean_strain_in_plane_percent": 2.01, "strain_along_growth_axis_percent": -1.72, "mean_tensile_stress_in_plane_GPa": 3.5, "mean_bond_lengths_A": {"Ge–Ge": 2.45, "Si–Ge": 2.41, "Si–Si": 2.377}, "band_gap_eV": {"HSE06": 0.713, "HSE06 with spin–orbit coupling": 0.704}, "HSE06_valleys_above_conduction_edge_eV": {"Δ": [0.35, 0.36, 0.0], "X": [0.43, 0.46, 0.16], "L": [0.82, 0.83, 0.82, 0.83], "Γ": [2.16]}, "splitting_of_top_two_valence_bands_from_its_parents_under_this_strain_eV": 0.227, "small_cells_own_highest_level_above_the_valence_edge_eV": 0.003, "structure_before_relaxing": {"cell_A": [[7.914, 0.0, 0.0], [0.0, 7.914, 0.0], [0.0, 0.0, 10.769]], "symbols": ["Si", "Si", "Si", "Ge", "Ge", "Si", "Si", "Si", "Si", "Si", "Si", "Si", "Ge", "Si", "Ge", "Si", "Si", "Si", "Si", "Si", "Ge", "Si", "Si", "Si", "Si", "Ge", "Ge", "Si", "Si", "Ge", "Si", "Si"], "positions_A": [[0.0, 0.0, 0.673], [1.978, 0.0, 2.019], [1.978, 1.978, 3.365], [0.0, 1.978, 4.712], [0.0, 0.0, 6.058], [1.978, 0.0, 7.404], [1.978, 1.978, 8.75], [0.0, 1.978, 10.096], [0.0, 3.957, 0.673], [1.978, 3.957, 2.019], [1.978, 5.935, 3.365], [0.0, 5.935, 4.712], [0.0, 3.957, 6.058], [1.978, 3.957, 7.404], [1.978, 5.935, 8.75], [0.0, 5.935, 10.096], [3.957, 0.0, 0.673], [5.935, 0.0, 2.019], [5.935, 1.978, 3.365], [3.957, 1.978, 4.712], [3.957, 0.0, 6.058], [5.935, 0.0, 7.404], [5.935, 1.978, 8.75], [3.957, 1.978, 10.096], [3.957, 3.957, 0.673], [5.935, 3.957, 2.019], [5.935, 5.935, 3.365], [3.957, 5.935, 4.712], [3.957, 3.957, 6.058], [5.935, 3.957, 7.404], [5.935, 5.935, 8.75], [3.957, 5.935, 10.096]]}, "structure_after_relaxing": {"cell_A": [[7.914, 0.0, 0.0], [0.0, 7.914, 0.0], [0.0, 0.0, 10.783]], "symbols": ["Si", "Si", "Si", "Ge", "Ge", "Si", "Si", "Si", "Si", "Si", "Si", "Si", "Ge", "Si", "Ge", "Si", "Si", "Si", "Si", "Si", "Ge", "Si", "Si", "Si", "Si", "Ge", "Ge", "Si", "Si", "Ge", "Si", "Si"], "positions_A": [[0.003, 0.008, 0.68], [1.986, -0.003, 2.011], [2.006, 1.978, 3.327], [0.003, 1.969, 4.67], [0.005, -0.021, 6.095], [1.983, 0.024, 7.445], [1.983, 1.977, 8.771], [0.01, 1.976, 10.109], [0.023, 3.951, 0.653], [1.982, 3.96, 2.003], [1.982, 5.936, 3.349], [0.032, 5.942, 4.699], [0.027, 3.975, 6.064], [2.007, 3.932, 7.422], [1.988, 5.936, 8.778], [-0.017, 5.939, 10.136], [3.953, 0.004, 0.675], [5.927, 0.025, 1.999], [5.906, 1.957, 3.354], [3.952, 1.996, 4.691], [3.952, 0.007, 6.072], [5.931, -0.003, 7.46], [5.932, 1.958, 8.796], [3.948, 1.972, 10.114], [3.933, 3.954, 0.648], [5.932, 3.931, 1.99], [5.931, 5.957, 3.377], [3.924, 5.918, 4.719], [3.932, 3.951, 6.044], [5.906, 3.961, 7.439], [5.929, 5.957, 8.804], [3.976, 5.943, 10.141]]}}, "second_layer": {"material": "Ge", "cell": "four atoms", "unstrained_a_by_Vegards_law_A": 5.65, "mean_strain_in_plane_percent": -0.96, "strain_along_growth_axis_percent": 0.76, "mean_tensile_stress_in_plane_GPa": -1.5, "mean_bond_lengths_A": {"Ge–Ge": 2.437}, "band_gap_eV": {"HSE06": 0.8, "HSE06 with spin–orbit coupling": 0.704}, "HSE06_valleys_above_conduction_edge_eV": {"L": [0.0, 0.0, 0.0, 0.0], "Δ": [0.13, 0.13, 0.3], "Γ": [0.17], "X": [0.34, 0.34, 0.48]}, "r2SCAN_splitting_of_top_two_valence_bands_eV": 0.078, "structure_before_relaxing": {"cell_A": [[3.957, 0.0, 0.0], [0.0, 3.957, 0.0], [0.0, 0.0, 5.701]], "symbols": ["Ge", "Ge", "Ge", "Ge"], "positions_A": [[0.0, 0.0, 0.713], [1.978, 0.0, 2.138], [1.978, 1.978, 3.563], [0.0, 1.978, 4.989]]}, "structure_after_relaxing": {"cell_A": [[3.957, 0.0, 0.0], [0.0, 3.957, 0.0], [0.0, 0.0, 5.693]], "symbols": ["Ge", "Ge", "Ge", "Ge"], "positions_A": [[0.0, -0.0, 0.712], [1.978, 0.0, 2.135], [1.978, 1.978, 3.558], [-0.0, 1.978, 4.981]]}}, "superlattice_before_relaxing": {"cell_A": [[7.914, 0.0, 0.0], [0.0, 7.914, 0.0], [0.0, 0.0, 33.254]], "symbols": ["Si", "Si", "Si", "Ge", "Ge", "Si", "Si", "Si", "Si", "Si", "Si", "Si", "Ge", "Si", "Ge", "Si", "Si", "Si", "Si", "Si", "Ge", "Si", "Si", "Si", "Si", "Ge", "Ge", "Si", "Si", "Ge", "Si", "Si", "Si", "Si", "Si", "Ge", "Si", "Si", "Si", "Si", "Si", "Si", "Si", "Si", "Si", "Ge", "Ge", "Si", "Ge", "Ge", "Ge", "Ge", "Ge", "Ge", "Ge", "Ge", "Ge", "Ge", "Ge", "Ge", "Ge", "Ge", "Ge", "Ge", "Ge", "Ge", "Ge", "Ge", "Ge", "Ge", "Ge", "Ge", "Ge", "Ge", "Ge", "Ge", "Ge", "Ge", "Ge", "Ge", "Ge", "Ge", "Ge", "Ge", "Ge", "Ge", "Ge", "Ge", "Ge", "Ge", "Ge", "Ge", "Ge", "Ge", "Ge", "Ge"], "positions_A": [[0.003, 0.008, 0.68], [1.986, 7.911, 2.011], [2.006, 1.978, 3.327], [0.003, 1.969, 4.67], [0.005, 7.893, 6.095], [1.983, 0.024, 7.445], [1.983, 1.977, 8.771], [0.01, 1.976, 10.109], [0.023, 3.951, 0.653], [1.982, 3.96, 2.003], [1.982, 5.936, 3.349], [0.032, 5.942, 4.699], [0.027, 3.975, 6.064], [2.007, 3.932, 7.422], [1.988, 5.936, 8.778], [7.897, 5.939, 10.136], [3.953, 0.004, 0.675], [5.927, 0.025, 1.999], [5.906, 1.957, 3.354], [3.952, 1.996, 4.691], [3.952, 0.007, 6.072], [5.931, 7.911, 7.46], [5.932, 1.958, 8.796], [3.948, 1.972, 10.114], [3.933, 3.954, 0.648], [5.932, 3.931, 1.99], [5.931, 5.957, 3.377], [3.924, 5.918, 4.719], [3.932, 3.951, 6.044], [5.906, 3.961, 7.439], [5.929, 5.957, 8.804], [3.976, 5.943, 10.141], [0.003, 0.008, 11.463], [1.986, 7.911, 12.794], [2.006, 1.978, 14.11], [0.003, 1.969, 15.454], [0.023, 3.951, 11.436], [1.982, 3.96, 12.787], [1.982, 5.936, 14.132], [0.032, 5.942, 15.482], [3.953, 0.004, 11.458], [5.927, 0.025, 12.782], [5.906, 1.957, 14.137], [3.952, 1.996, 15.475], [3.933, 3.954, 11.432], [5.932, 3.931, 12.774], [5.931, 5.957, 14.16], [3.924, 5.918, 15.502], [0.0, 0.0, 16.887], [1.978, 0.0, 18.31], [1.978, 1.978, 19.733], [0.0, 1.978, 21.156], [0.0, 0.0, 22.58], [1.978, 0.0, 24.003], [1.978, 1.978, 25.426], [0.0, 1.978, 26.849], [0.0, 0.0, 28.272], [1.978, 0.0, 29.696], [1.978, 1.978, 31.119], [0.0, 1.978, 32.542], [0.0, 3.957, 16.887], [1.978, 3.957, 18.31], [1.978, 5.935, 19.733], [0.0, 5.935, 21.156], [0.0, 3.957, 22.58], [1.978, 3.957, 24.003], [1.978, 5.935, 25.426], [0.0, 5.935, 26.849], [0.0, 3.957, 28.272], [1.978, 3.957, 29.696], [1.978, 5.935, 31.119], [0.0, 5.935, 32.542], [3.957, 0.0, 16.887], [5.935, 0.0, 18.31], [5.935, 1.978, 19.733], [3.957, 1.978, 21.156], [3.957, 0.0, 22.58], [5.935, 0.0, 24.003], [5.935, 1.978, 25.426], [3.957, 1.978, 26.849], [3.957, 0.0, 28.272], [5.935, 0.0, 29.696], [5.935, 1.978, 31.119], [3.957, 1.978, 32.542], [3.957, 3.957, 16.887], [5.935, 3.957, 18.31], [5.935, 5.935, 19.733], [3.957, 5.935, 21.156], [3.957, 3.957, 22.58], [5.935, 3.957, 24.003], [5.935, 5.935, 25.426], [3.957, 5.935, 26.849], [3.957, 3.957, 28.272], [5.935, 3.957, 29.696], [5.935, 5.935, 31.119], [3.957, 5.935, 32.542]]}, "superlattice_after_relaxing": {"cell_A": [[7.914, 0.0, 0.0], [0.0, 7.914, 0.0], [0.0, 0.0, 33.254]], "symbols": ["Si", "Si", "Si", "Ge", "Ge", "Si", "Si", "Si", "Si", "Si", "Si", "Si", "Ge", "Si", "Ge", "Si", "Si", "Si", "Si", "Si", "Ge", "Si", "Si", "Si", "Si", "Ge", "Ge", "Si", "Si", "Ge", "Si", "Si", "Si", "Si", "Si", "Ge", "Si", "Si", "Si", "Si", "Si", "Si", "Si", "Si", "Si", "Ge", "Ge", "Si", "Ge", "Ge", "Ge", "Ge", "Ge", "Ge", "Ge", "Ge", "Ge", "Ge", "Ge", "Ge", "Ge", "Ge", "Ge", "Ge", "Ge", "Ge", "Ge", "Ge", "Ge", "Ge", "Ge", "Ge", "Ge", "Ge", "Ge", "Ge", "Ge", "Ge", "Ge", "Ge", "Ge", "Ge", "Ge", "Ge", "Ge", "Ge", "Ge", "Ge", "Ge", "Ge", "Ge", "Ge", "Ge", "Ge", "Ge", "Ge"], "positions_A": [[0.003, 0.005, 0.694], [1.989, 7.911, 2.01], [2.009, 1.977, 3.327], [0.002, 1.969, 4.667], [0.004, 7.894, 6.097], [1.983, 0.025, 7.448], [1.983, 1.978, 8.774], [0.011, 1.977, 10.111], [0.029, 3.954, 0.664], [1.983, 3.961, 2.01], [1.984, 5.938, 3.352], [0.032, 5.943, 4.7], [0.027, 3.975, 6.065], [2.008, 3.932, 7.424], [1.988, 5.936, 8.782], [7.898, 5.939, 10.14], [3.953, -0.001, 0.674], [5.924, 0.019, 1.996], [5.904, 1.958, 3.347], [3.953, 1.996, 4.692], [3.953, 0.008, 6.075], [5.931, 7.911, 7.465], [5.932, 1.958, 8.801], [3.947, 1.971, 10.118], [3.927, 3.96, 0.653], [5.93, 3.937, 1.986], [5.929, 5.958, 3.381], [3.923, 5.919, 4.723], [3.932, 3.95, 6.046], [5.906, 3.961, 7.442], [5.929, 5.957, 8.81], [3.976, 5.943, 10.147], [0.005, 0.009, 11.464], [1.983, 7.911, 12.801], [2.005, 1.979, 14.115], [0.007, 1.972, 15.469], [0.024, 3.95, 11.44], [1.982, 3.96, 12.791], [1.979, 5.935, 14.139], [0.03, 5.939, 15.494], [3.953, 0.005, 11.465], [5.931, 0.026, 12.781], [5.909, 1.953, 14.145], [3.95, 1.975, 15.473], [3.934, 3.953, 11.437], [5.933, 3.93, 12.78], [5.936, 5.963, 14.162], [3.927, 5.938, 15.493], [0.011, -0.022, 16.882], [1.984, 0.001, 18.307], [1.979, 1.979, 19.726], [-0.002, 1.979, 21.145], [-0.001, -0.0, 22.571], [1.978, 0.0, 23.998], [1.978, 1.978, 25.425], [-0.001, 1.979, 26.85], [-0.002, -0.0, 28.273], [1.977, -0.001, 29.693], [1.977, 1.972, 31.116], [0.009, 1.973, 32.558], [0.006, 3.977, 16.872], [1.982, 3.955, 18.298], [1.982, 5.933, 19.724], [-0.001, 5.934, 21.145], [-0.002, 3.957, 22.573], [1.978, 3.956, 23.998], [1.978, 5.935, 25.425], [-0.001, 5.935, 26.85], [-0.001, 3.957, 28.276], [1.977, 3.958, 29.702], [1.975, 5.942, 31.123], [0.004, 5.942, 32.565], [3.946, 0.002, 16.859], [5.93, -0.005, 18.287], [5.934, 1.978, 19.712], [3.959, 1.979, 21.147], [3.958, 0.001, 22.574], [5.936, -0.0, 23.999], [5.935, 1.979, 25.424], [3.958, 1.979, 26.851], [3.959, -0.0, 28.275], [5.936, 0.0, 29.704], [5.936, 1.978, 31.133], [3.947, 1.975, 32.552], [3.952, 3.954, 16.851], [5.932, 3.96, 18.286], [5.931, 5.935, 19.719], [3.958, 5.934, 21.151], [3.958, 3.956, 22.574], [5.936, 3.957, 23.999], [5.935, 5.935, 25.424], [3.958, 5.935, 26.85], [3.957, 3.957, 28.278], [5.937, 3.957, 29.706], [5.938, 5.936, 31.131], [3.953, 5.94, 32.55]]}, "run_times": ["r²SCAN+rVV10 relaxation of a strained layer in VASP, 2 runs (4 to 32 atoms): 183 to 1,113 s each on 16 vCPUs (AMD EPYC, Intel Xeon).", "r²SCAN and HSE06 levels of a strained layer in VASP, 2 runs (4 to 32 atoms): 183 to 810 s each on 16 vCPUs (AMD EPYC, Intel Xeon).", "r²SCAN levels of a strained layer, without and with spin–orbit coupling, in VASP, 2 runs (4 to 32 atoms): 90 to 360 s each on 16 vCPUs (AMD EPYC, Intel Xeon).", "r²SCAN relaxation of the superlattice in VASP (96 atoms): 636 s on 60 vCPUs (AMD EPYC)."]}